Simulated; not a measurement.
{"formula": "Cs2NaScCl6", "space_group": "Fm-3m", "property": "refractive index and optical absorption", "method": {"name": "r²SCAN+rVV10 by independent particles, moved to HSE06's gap, without excitons, local fields, phonons or spin–orbit coupling", "program": "dft", "known_error": "In our tests on 54 crystals with direct gaps over 1.2 eV, it missed the refractive index measured below the gap by 3% on average, while Abbe numbers were about a quarter too high, and absorption near the edge was often only half the measured."}, "notes": ["The onsets rest on HSE06's gap, which is too narrow in such halides, and leave out excitons, which lower a real edge and so take back part of that error. In our tests on five, that gap lay from 1.5 eV under the measured edge of absorption to 0.3 above it.", "The remaining notes are on the crystal's structure and ground state.", "The gap of a halide in r²SCAN+rVV10 is typically 25 to 35% too narrow, by our tests."], "structure": {"cell": {"a": 10.406}, "sites": [["Cs", "8c", 0.25, 0.25, 0.25], ["Na", "4a", 0, 0, 0], ["Sc", "4b", 0.5, 0.5, 0.5], ["Cl", "24e", 0.2613, 0, 0]], "relaxed_in": "r²SCAN+rVV10", "starting_structure": "a calculated one from the Open Quantum Materials Database"}, "values": {"refractive_index_at_long_wavelengths": 1.71, "electronic_permittivity": 2.93, "refractive_index_at_589_nm": 1.74, "abbe_number": 39, "onset_of_direct_absorption_at_1_per_μm_eV": 5.66, "onset_above_band_gap_eV": 0.12, "onset_of_direct_absorption_at_10_per_μm_eV": 5.83, "direct_absorption_at_589_nm_per_μm": 0, "efficiency_of_an_ideal_solar_cell_0.5_μm_thick_by_direct_absorption_percent": 0.0}, "ground_state": {"method": "r²SCAN+rVV10", "program": "dft", "energy_above_hull_meV_per_atom": 0, "magnetic_order": "none"}, "notes_on_the_results": {"notes": ["Every transition is moved up by 1.14 eV, which makes the least direct gap 5.54 eV, as in HSE06. That is also its band gap.", "The transition across r²SCAN+rVV10's least direct gap, at Γ, is forbidden or nearly so: its Kane energy 2|p|²/m is under 0.01 eV. The first transition at that point whose mean Kane energy is 1 eV or more lies 0.23 eV higher.", "Up to 13 eV, the mean ε₂, smoothed by 0.1 eV, has 6 peaks, of which the lowest in energy and the most prominent are 3.3 at 6.2 eV, 2.1 at 7.6 eV, 3.3 at 8.7 eV and 3.5 at 9.8 eV.", "The remaining notes are on the crystal's structure and ground state.", "The crystal's relaxation began in space group C2/m with 10 atoms in the primitive cell, and ended within 0.03 Å of the higher symmetry of space group Fm-3m."]}, "run_times": {"this_property": ["HSE06 single point with band energies (10 atoms, 16 k-points, bands at 2 k-points): 13 s on 16 vCPUs (Intel Xeon).", "r²SCAN+rVV10 single point with independent-particle optics (10 atoms, 4×4×4 k-mesh, 96 bands, k·p interpolation between the k-points): 52 s on 4 vCPUs (Intel Xeon).", "r²SCAN+rVV10 single point with independent-particle optics (10 atoms, 4×4×4 k-mesh, 1 k-point for the optics, 30 empty bands): 22 s on 4 vCPUs (Intel Xeon).", "Together these used 8.4 vCPU-minutes."]}}